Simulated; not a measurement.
{"series": "Core levels after adsorption of the compounds MF3 on amorphous InGaZnO₄ with 6.9 OH per nm²", "what_changes": "the central atom M", "about": "These values are gathered from the members' own records, and the series may have further members that aren't given here. A pair of members is compared in the methods that have both. The methods disagree on it if two put it in opposite orders, each by more than any stated margin, and it's otherwise too close to tell if one is within that margin. Signs are counted likewise. A percentage is null where the mean size is within the margin. Agreement between methods doesn't show that they're right.", "quantities": [{"quantity": "F 1s binding energy from the clean face's vacuum level, in eV", "methods_and_checks": ["Plane-wave PAW DFT in VASP 6.6.1, as the difference of total energies with and without a core hole, corrected on a surface for the hole's periodic images. Each functional takes the same structure, which r²SCAN+rVV10 in our DFT code relaxed, mostly from a learned potential's proposal. Each element's binding energies are tied to one measured line, so the functionals' agreement on their size shows little, and it's their changes between members that test them. The runs have a frozen core, and on our test molecules r²SCAN's 2p shifts of Al, Si, P and S were on average 6 to 7% larger than all-electron PySCF's, by up to 0.6 eV, and some metals' were off by as large a share or more. A small shift whose initial- and final-state parts nearly cancel can be off by a larger one. A member with unlike atoms of an element gives the sort that its note names. Unless the quantity names an element, that atom can be of another element from one member to the next, as the one that binds comes first. Outside metals each face has its own zero, its vacuum level, so a change of binding energy between faces includes that of their potentials, and spectra wouldn't show it as it stands. Members can differ in their site and coverage, and their own records have the known errors."], "members": [{"member": "BF3", "note": "1s of F in BF3, bonded to B, and to Ga of the surface; its own record has a doubt; its sort is unchecked against measurements", "r²SCAN": 691.0, "HSE06": 690.97, "PBEsol": 690.91}, {"member": "ClF3", "note": "1s of F in ClF3 (which has no bond to the surface), bonded to Cl; the mean of 1 at 689.89 and 2 at 690.51 in r²SCAN; its own record has a doubt; its sort is unchecked against measurements. At least one line's energy was slow to settle, probably as electrons drifted into a level that the hole pulls down, so every functional's value may include some or all of that transfer. At least one line's values, but for PBEsol's, are from a second start, which stops sooner, with less transfer of electrons, and where a transfer is real the first may be the better.", "HSE06": 690.32, "PBEsol": 690.2}]}]}